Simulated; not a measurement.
{"formula": "YTiRuSi2", "space_group": "I-4m2", "property": "plasma frequency and Fermi velocity", "method": {"name": "r²SCAN", "program": "The DFT code and BoltzTraP2 26.3.1", "known_error": "In our tests on 28 metals, its plasma frequencies missed the measured ones by 13% in the median and were mostly too high, most of all in the magnets Fe and FeSn, at 1.7 and 2.6 times the measured."}, "notes": ["BoltzTraP2 interpolated the bands from 210 irreducible k-points. The sums over the Fermi surface are at 300 K, without spin–orbit coupling. The plasma frequency is Drude's, unscreened. All electrons are taken to have one mean free path λ, which isn't calculated. Correlations that make electrons heavier are left out."], "structure": {"cell": {"a": 3.982, "c": 10.809}, "sites": [["Y", "2a", 0, 0, 0], ["Ti", "2c", 0, 0.5, 0.25], ["Ru", "2d", 0, 0.5, 0.75], ["Si", "4e", 0, 0, 0.3885]], "relaxed_in": "r²SCAN", "starting_structure": "a calculated one from the Alexandria database"}, "values": {"plasma_frequency_eV": 2.94, "rms_fermi_velocity_1e5_m_per_s": 4.27, "resistivity_times_mean_free_path_1e-16_ohm_m2": 25.8, "lowest_plasma_frequency_eV": 2.36, "highest_plasma_frequency_eV": 3.2, "resistivity_times_mean_free_path_along_best_axis_1e-16_ohm_m2": 22.0, "resistivity_times_mean_free_path_along_worst_axis_1e-16_ohm_m2": 39.9}, "ground_state": {"method": "r²SCAN", "program": "dft", "energy_above_hull_meV_per_atom": 24, "magnetic_order": "none"}, "notes_on_the_results": {"notes": ["The plasma frequency is 3.20 eV in the ab plane and 2.36 along c, with a root mean square of 2.94. On their own k-mesh, these sums have 0.31 states per eV and atom at the Fermi level.", "The resistivity times λ is 22.0 × 10⁻¹⁶ Ω m² in the ab plane and 39.9 along c, with a harmonic mean of 25.8."]}, "run_times": {"this_property": ["r²SCAN single point with band energies, 3 runs (5 atoms, 512 k-points): from 13 s (bands at 89 k-points) to 22 s (bands at 320 k-points) on 4 vCPUs (AMD EPYC), summing to 52 s.", "BoltzTraP2, band interpolation and Boltzmann transport, 2 runs (5 atoms, 3 bands): 3 s (89 irreducible k-points) and 3 s (210 irreducible k-points) on 4 vCPUs (AMD EPYC).", "Together these used 3.9 vCPU-minutes."]}}